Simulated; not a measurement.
{"formula": "C10H6B2N4F4", "space_group": "C2/m", "property": "orbital make-up of the electronic states", "method": {"name": "r²SCAN+rVV10, with Löwdin's projections of the states", "program": "our DFT code", "known_error": "In our tests on 61 crystals, our DFT code and VASP agreed within 0.05 eV on a centre and 1 point on a share nine times in ten, but another choice of orbitals often changes a share by 10 to 60% of itself, and typically moves a centre by 0.1 eV, or by 0.3 for an early metal's d and 0.7 for a metal's p."}, "notes": ["Our DFT code projects the states on free atoms' orbitals, made orthogonal by Löwdin's method, and our own script averages over energy, so counts and shares are approximate.", "A shell's centre is the mean energy of the middle 80% of its filled states, over all its element's atoms, and its marks are the means around their 10% and 90% points. Its count includes its share of the bonds, so a formally empty shell has one too.", "Energies are from the valence-band top, and states are counted down to −12 eV. A shell may have gaps between its marks, so its centre is a mean and needn't be a level. Weight in a distant band can pull a mark far out, and the centre too.", "The shares of the highest filled and the lowest empty state are means over any states that are degenerate with them. Those within 0.3 eV can differ, since a flatter band nearby can outweigh that state.", "The rest of the states lies in shells that aren't named, such as most elements' outer s, or in no orbital, as between the atoms.", "The remaining notes are on the crystal's structure and ground state.", "In a crystal of molecules, the gap in r²SCAN+rVV10 was typically 35 to 45% narrower than by G₀W₀ in our tests."], "caution": "Some of these results are doubtful; see the notes after them.", "structure": {"cell": {"a": 10.778, "b": 9.413, "c": 5.331, "beta": 103.02}, "sites": [["C", "4i", 0.1397, 0, 0.7063], ["C", "4i", 0.2114, 0, 0.5624], ["C", "4i", 0.2952, 0, 0.3944], ["C", "8j", 0.1533, 0.3824, 0.7062], ["H", "4i", 0.0739, 0, 0.8284], ["H", "8j", 0.1666, 0.2704, 0.6791], ["B", "4g", 0, 0.3304, 0], ["N", "8j", 0.0768, 0.428, 0.8541], ["F", "8j", 0.0825, 0.246, 0.1736]], "relaxed_in": "r²SCAN+rVV10", "starting_structure": "a measured one from the Crystallography Open Database"}, "values": {"filled_shells": {"C 2p": {"electrons_per_atom": 2.8, "centre_eV": -4.4, "lower_mark_eV": -9.6, "upper_mark_eV": -0.6}, "H 1s": {"electrons_per_atom": 0.7, "centre_eV": -7.03, "lower_mark_eV": -10.4, "upper_mark_eV": -4.9}, "B 2p": {"electrons_per_atom": 1.1, "centre_eV": -7.08, "lower_mark_eV": -10.1, "upper_mark_eV": -5.4}, "N 2p": {"electrons_per_atom": 3.3, "centre_eV": -6.06, "lower_mark_eV": -10.7, "upper_mark_eV": -1.4}, "F 2p": {"electrons_per_atom": 5.5, "centre_eV": -4.64, "lower_mark_eV": -7.3, "upper_mark_eV": -3.2}}, "shares_within_0.3_eV_of_the_valence_band_top_percent": {"C 2p": 86, "N 2p": 13, "F 2p": 1, "the rest": 1}, "shares_within_0.3_eV_of_the_conduction_band_bottom_percent": {"C 2p": 56, "N 2p": 32, "B 2p": 5, "F 2p": 3, "the rest": 4}, "shares_of_the_highest_filled_state_percent": {"C 2p": 82, "N 2p": 17}, "shares_of_the_lowest_empty_state_percent": {"C 2p": 53, "N 2p": 32, "B 2p": 8, "F 2p": 4, "the rest": 4}}, "ground_state": {"method": "r²SCAN+rVV10", "program": "our DFT code", "energy_above_hull_meV_per_atom": 389, "magnetic_order": "none"}, "notes_on_the_results": {"notes": ["What a shell has below the lowest energy that is counted, as in the 2s bands of N, O and F, is left out, so its count can be short. That limit may run through a band here, so the marks and centres of H 1s, B 2p and N 2p may depend on it.", "The remaining notes are on the crystal's structure and ground state.", "Its volume ends 6% smaller than in the measured structure from which it began. The calculation leaves out thermal and zero-point expansion."]}, "run_times": {"this_property": ["Our DFT code, r²SCAN+rVV10 single point with density of states (26 atoms, 80 k-points, 704-point k-mesh for the density of states): 28 s on 16 vCPUs (AMD EPYC)."]}}